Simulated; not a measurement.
{"formula": "Ti3Se", "space_group": "Cmcm", "property": "shifts of the vibrations at Γ with pressure", "method": {"name": "harmonic modes at Γ, from force constants by perturbation theory in r²SCAN, in cells with 2% less and more volume, with the shape and atoms relaxed", "program": "The DFT code, with our own scripts for the modes and their slopes", "known_error": "In our only test on a metal, Sb, the slope was nearly twice the measured one, while in 14 insulators without moments, half of 62 measured slopes, all under 10 cm⁻¹ per GPa, were met within 0.4."}, "notes": ["A Grüneisen parameter is −d ln ν/d ln V, and a slope is that times the frequency over the bulk modulus, both at zero pressure and 0 K.", "In our tests, two codes' Grüneisen parameters differed by up to 0.15 for lines above 170 cm⁻¹, and mostly by up to 0.4 for those from 90 to 150, and none under 90 was compared. For a line near 90 cm⁻¹ that pressure softens fast, they were −5.9 and −4.4.", "In our tests on 20 non-magnetic metals in r²SCAN, 1.5 times the k-points along each axis changed the highest line's Grüneisen parameter by 3% or less in 18, and by 10 and 14% in the other two.", "The k-points can move a metal's low modes far: in our tests a denser mesh raised one by half in one metal, and made a large imaginary one real in another."], "caution": "Some of these results are doubtful; see the notes after them.", "values": {"highest_mode_slope_cm-1_per_GPa": 3.8, "highest_mode_gruneisen_parameter": 1.73, "least_gruneisen_parameter_of_modes_from_50_cm-1": 0.6, "modes": [{"frequency_cm-1": 103, "symmetry": "Ag", "allowed_in": "Raman", "gruneisen_parameter": 1.0, "slope_cm-1_per_GPa": 0.8, "kinetic_energy_and_motion": "Se 63%, Ti 37%"}, {"frequency_cm-1": 106, "symmetry": "B1g", "allowed_in": "Raman", "gruneisen_parameter": 0.6, "slope_cm-1_per_GPa": 0.5, "kinetic_energy_and_motion": "Ti 52%, Se 48%"}, {"frequency_cm-1": 128, "symmetry": "B3g", "allowed_in": "Raman", "gruneisen_parameter": 1.6, "slope_cm-1_per_GPa": 1.5, "kinetic_energy_and_motion": "Ti 97%"}, {"frequency_cm-1": 154, "symmetry": "B1u", "allowed_in": "infrared", "gruneisen_parameter": 1.3, "slope_cm-1_per_GPa": 1.5, "kinetic_energy_and_motion": "Ti 95%"}, {"frequency_cm-1": 177, "symmetry": "B1u", "allowed_in": "infrared", "gruneisen_parameter": 1.83, "slope_cm-1_per_GPa": 2.4, "kinetic_energy_and_motion": "Ti 86%"}, {"frequency_cm-1": 194, "symmetry": "B2u", "allowed_in": "infrared", "gruneisen_parameter": 1.4, "slope_cm-1_per_GPa": 2.0, "kinetic_energy_and_motion": "Ti 66%, Se 34%"}, {"frequency_cm-1": 198, "symmetry": "Au", "allowed_in": "neither Raman nor infrared", "gruneisen_parameter": 1.57, "slope_cm-1_per_GPa": 2.3, "kinetic_energy_and_motion": "Ti 100%"}, {"frequency_cm-1": 201, "symmetry": "B3g", "allowed_in": "Raman", "gruneisen_parameter": 1.59, "slope_cm-1_per_GPa": 2.4, "kinetic_energy_and_motion": "Se 83%, Ti 17%"}, {"frequency_cm-1": 212, "symmetry": "B1g", "allowed_in": "Raman", "gruneisen_parameter": 1.87, "slope_cm-1_per_GPa": 2.9, "kinetic_energy_and_motion": "Ti 92%"}, {"frequency_cm-1": 224, "symmetry": "B3u", "allowed_in": "infrared", "gruneisen_parameter": 1.93, "slope_cm-1_per_GPa": 3.2, "kinetic_energy_and_motion": "Ti 73%, Se 27%"}, {"frequency_cm-1": 239, "symmetry": "B2g", "allowed_in": "Raman", "gruneisen_parameter": 1.08, "slope_cm-1_per_GPa": 1.9, "kinetic_energy_and_motion": "Ti 100%"}, {"frequency_cm-1": 247, "symmetry": "Ag", "allowed_in": "Raman", "gruneisen_parameter": 1.82, "slope_cm-1_per_GPa": 3.3, "kinetic_energy_and_motion": "Ti 84%, Se 16%; stretches Ti–Se"}, {"frequency_cm-1": 253, "symmetry": "B2u", "allowed_in": "infrared", "gruneisen_parameter": 1.64, "slope_cm-1_per_GPa": 3.1, "kinetic_energy_and_motion": "Ti 99%"}, {"frequency_cm-1": 263, "symmetry": "B3g", "allowed_in": "Raman", "gruneisen_parameter": 1.38, "slope_cm-1_per_GPa": 2.7, "kinetic_energy_and_motion": "Ti 99%"}, {"frequency_cm-1": 268, "symmetry": "B2u", "allowed_in": "infrared", "gruneisen_parameter": 2.14, "slope_cm-1_per_GPa": 4.2, "kinetic_energy_and_motion": "Ti 71%, Se 29%; stretches Ti–Se"}, {"frequency_cm-1": 271, "symmetry": "B1g", "allowed_in": "Raman", "gruneisen_parameter": 1.37, "slope_cm-1_per_GPa": 2.8, "kinetic_energy_and_motion": "Ti 55%, Se 45%; stretches Ti–Se"}, {"frequency_cm-1": 271, "symmetry": "B3u", "allowed_in": "infrared", "gruneisen_parameter": 1.42, "slope_cm-1_per_GPa": 2.9, "kinetic_energy_and_motion": "Ti 62%, Se 38%; stretches Ti–Se"}, {"frequency_cm-1": 286, "symmetry": "Ag", "allowed_in": "Raman", "gruneisen_parameter": 1.51, "slope_cm-1_per_GPa": 3.2, "kinetic_energy_and_motion": "Ti 96%"}, {"frequency_cm-1": 297, "symmetry": "B3g", "allowed_in": "Raman", "gruneisen_parameter": 1.68, "slope_cm-1_per_GPa": 3.7, "kinetic_energy_and_motion": "Ti 87%"}, {"frequency_cm-1": 300, "symmetry": "B1u", "allowed_in": "infrared", "gruneisen_parameter": 1.76, "slope_cm-1_per_GPa": 3.9, "kinetic_energy_and_motion": "Ti 54%, Se 46%; stretches Ti–Se"}, {"frequency_cm-1": 300, "symmetry": "Ag", "allowed_in": "Raman", "gruneisen_parameter": 1.73, "slope_cm-1_per_GPa": 3.8, "kinetic_energy_and_motion": "Ti 84%, Se 16%; stretches Ti–Se"}], "bulk_modulus_GPa": 135, "percent_change_of_axes_for_1_percent_of_volume": {"a": 0.37, "b": 0.35, "c": 0.28}}, "structure": {"cell": {"a": 3.412, "b": 9.527, "c": 8.015}, "sites": [["Ti", "4c", 0, 0.0547, 0.25], ["Ti", "8f", 0, 0.365, 0.0398], ["Se", "4c", 0, 0.769, 0.25]], "relaxed_in": "r²SCAN", "starting_structure": "a calculated one from the Alexandria database"}, "ground_state": {"method": "r²SCAN", "program": "dft", "energy_above_hull_meV_per_atom": 3, "magnetic_order": "none"}, "notes_on_the_results": {"notes": ["If it's really a metal, free electrons largely hide the infrared lines.", "A separate calculation of its harmonic spectrum, by frozen waves, found no imaginary mode at its own wavevectors."]}, "run_times": {"this_property": ["r²SCAN relaxation in a fixed cell, 4 runs (8 atoms, 648 k-points): from 59 s (4 steps) to 77 s (3 steps) on 4 vCPUs (Intel Xeon), summing to 4.5 min.", "r²SCAN relaxation in a fixed cell, 2 runs (8 atoms, 648 k-points): 8 s (1 step) and 12 s (2 steps) on 16 vCPUs (AMD EPYC).", "r²SCAN DFPT Γ-point phonons with their ground state, 3 runs (8 atoms, 648 k-points): 8.6 to 16 min each on 16 vCPUs, summing to 34 min.", "Together these used 9.4 vCPU-hours."]}}